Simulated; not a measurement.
{"material": "amorphous Fe₇₂B₂₈", "nominal_atomic_percent": {"B": 28.0, "Fe": 72.0}, "how_its_cells_were_made": "The learned potential PET-OMat-S 1.0 cooled 4 melts of about 100 atoms (starting temperature 2500 to 2700 K) at 68 to 75 K/ps, with its pressure corrected to DFT's, to 45% of their starting temperature, and then to 300 K in a few ps. VASP, in r²SCAN at one k-point, with collinear spin from a ferromagnetic start, then relaxed each glass's atoms and volume at 0 K. So fast a quench leaves more disorder than a real glass has, and the composition may really crystallise or unmix.", "cell": "Number 3 of 4. One cell's values scatter about the glass's.", "atoms_in_the_cell": {"B": 28, "Fe": 72}, "structure": {"method": "A learned potential's quench, relaxed in r²SCAN by VASP.", "cubic_cell_side_angstrom": 9.999, "positions_angstrom": {"B": [[1.07, 1.56, 0.41], [6.29, 3.8, 4.88], [2.26, 5.59, 9.03], [7.14, 8.96, 9.55], [8.02, 1.41, 7.67], [2.88, 8.68, 0.09], [7.58, 8.48, 6.3], [3.36, 9.88, 8.85], [5.29, 1.08, 0.86], [0.23, 2.68, 3.12], [8.17, 4.67, 8.34], [6.23, 7.73, 5.47], [0.87, 3.54, 5.89], [0.36, 7.49, 1.59], [9.0, 5.39, 3.48], [3.44, 3.25, 7.94], [3.3, 6.52, 5.77], [6.76, 0.79, 3.87], [4.93, 3.75, 8.62], [0.03, 7.55, 8.22], [1.64, 6.28, 5.1], [8.65, 9.7, 0.21], [1.22, 4.64, 0.01], [7.16, 2.7, 3.84], [5.1, 1.43, 6.48], [7.71, 2.91, 0.56], [3.06, 4.32, 2.35], [0.97, 2.17, 7.03]], "Fe": [[7.92, 6.54, 4.95], [3.79, 5.33, 7.6], [9.91, 5.56, 8.76], [1.77, 8.8, 8.11], [5.1, 3.49, 6.56], [6.99, 9.41, 1.66], [4.63, 1.61, 8.69], [9.15, 1.47, 1.18], [6.33, 7.17, 0.56], [6.95, 3.06, 8.37], [2.13, 8.27, 5.4], [6.7, 1.9, 2.1], [7.06, 2.07, 5.9], [1.53, 3.97, 7.85], [5.82, 9.76, 5.35], [6.31, 7.81, 8.03], [5.06, 9.31, 9.78], [5.3, 5.85, 5.54], [6.05, 5.48, 8.53], [8.23, 6.63, 7.48], [5.94, 7.2, 3.26], [4.17, 7.78, 7.14], [9.98, 5.39, 5.99], [7.81, 8.85, 4.13], [2.93, 0.38, 4.26], [3.64, 0.02, 6.78], [9.52, 3.37, 9.67], [7.15, 1.09, 9.7], [9.77, 8.01, 6.11], [1.74, 6.58, 7.26], [8.18, 6.96, 2.33], [1.34, 7.22, 9.82], [0.31, 7.08, 3.68], [4.94, 9.99, 2.82], [2.23, 5.94, 1.49], [9.14, 3.1, 7.13], [8.65, 3.63, 2.28], [3.12, 0.62, 0.92], [2.44, 2.74, 3.76], [3.29, 4.02, 9.96], [4.27, 8.17, 4.59], [6.4, 0.17, 7.61], [6.87, 4.9, 3.15], [3.16, 6.29, 3.62], [8.69, 9.16, 8.08], [1.38, 3.28, 1.49], [7.62, 5.05, 0.35], [1.19, 0.25, 6.49], [3.91, 6.86, 9.45], [1.01, 4.66, 3.71], [4.2, 7.92, 1.69], [2.19, 1.62, 8.65], [9.83, 1.17, 8.63], [0.78, 9.51, 0.28], [2.96, 2.22, 6.18], [9.87, 5.5, 1.39], [4.81, 5.4, 1.48], [8.8, 7.6, 0.03], [8.72, 1.23, 3.56], [8.68, 0.33, 5.94], [4.11, 2.54, 2.06], [9.38, 9.15, 2.19], [2.06, 8.55, 2.48], [5.7, 3.29, 0.44], [0.43, 9.5, 4.27], [5.02, 1.95, 4.41], [0.61, 1.82, 4.94], [1.2, 0.97, 2.49], [4.57, 4.3, 3.82], [2.74, 4.54, 5.6], [7.34, 4.68, 6.43], [8.84, 3.65, 4.73]]}}, "density": {"method": "The volume that VASP's r²SCAN gave after the learned potential's quench.", "known_error": "Against 31 measured amorphous metals it was 3% high on average, and its root-mean-square error in a change was 9%.", "g_per_cm3": 7.18}}